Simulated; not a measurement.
{"formula": "ReGaSi", "space_group": "P4/nmm", "property": "phonon spectrum", "method": {"name": "harmonic phonons by finite displacements in r²SCAN", "program": "The DFT code for the forces and phonopy 4.13 for the interpolation, with our own scripts for the force constants and sums", "known_error": "In our tests of r²SCAN on insulators without moments, the highest optical frequency at Γ, without any longitudinal shift, was typically 1.3% from the measured one (91 crystals) and the entropy at 298 K 1.2% (62), with nine in ten within about 6 and 4%, but one soft polar mode was 30% too low."}, "notes": ["The force constants are from frozen waves at 12 distinct wavevectors, on a superlattice that is at least 12 Å across.", "The LO–TO splitting is from Born charges and ε∞ found by perturbation theory with r²SCAN.", "The optical frequencies at Γ are without the shift of the longitudinal modes.", "The sums over the modes are given whether or not the crystal survives to each temperature, and leave out anharmonicity and thermal expansion.", "An instability between the calculated wavevectors could be missed, as could a weak one to a uniform strain.", "The Debye temperature is that of a Debye spectrum with the same mean frequency, and can lie far from the usual one, which rests on the sound waves.", "The dispersion's lines are in the reciprocal axes of the conventional cell, and run from Γ up to the wave that doubles the primitive cell. A point with * is interpolated, which is least sure for the lowest branches, and can make a real mode imaginary. At ζ = 0 the longitudinal modes have their shift for that direction.", "The values leave out spin–orbit coupling.", "The remaining notes are on the crystal's structure and ground state.", "In an intermetallic compound, boride, carbide or silicide of a transition metal, the gap in r²SCAN can be too wide as well as too narrow."], "structure": {"origin_choice": 2, "cell": {"a": 3.189, "c": 8.026}, "sites": [["Re", "2c", 0.25, 0.25, 0.2299], ["Ga", "2c", 0.25, 0.25, 0.5858], ["Si", "2c", 0.25, 0.25, 0.9151]], "relaxed_in": "r²SCAN", "starting_structure": "a calculated one from the Materials Cloud three-dimensional crystals database, as copied in the data set Massive Atomic Diversity"}, "values": {"has_imaginary_modes": false, "highest_frequency_cm-1": 482, "optical_frequencies_at_gamma_cm-1": [132, 132, 134, 134, 172, 196, 197, 197, 247, 280, 280, 352, 352, 444, 448], "highest_longitudinal_frequency_at_gamma_cm-1": 482, "frequencies_at_zone_boundary_cm-1": {"Z": [79, 79, 82, 82, 97, 142, 148, 148, 196, 196, 240, 251, 280, 280, 352, 352, 446, 480], "M": [127, 127, 160, 160, 176, 176, 199, 199, 201, 201, 237, 237, 298, 298, 394, 394, 408, 408], "A": [129, 129, 158, 158, 176, 176, 199, 199, 203, 203, 237, 237, 298, 298, 391, 391, 411, 411], "X": [131, 131, 139, 139, 154, 154, 162, 162, 189, 189, 252, 252, 302, 302, 335, 335, 459, 459], "R": [131, 131, 141, 141, 154, 154, 155, 155, 201, 201, 247, 247, 302, 302, 338, 338, 456, 456]}, "dispersion_cm-1": {"(ζ, 0, 0)": {"ζ = 0": [0, 0, 0, 132, 134, 134, 158, 172, 196, 197, 197, 247, 280, 353, 353, 375, 444, 448], "ζ = 1/8*": [50, 52, 77, 133, 134, 144, 146, 184, 184, 193, 213, 246, 278, 347, 348, 373, 444, 447], "ζ = 1/4": [92, 98, 128, 133, 136, 145, 148, 183, 187, 190, 230, 248, 277, 333, 334, 363, 448, 450], "ζ = 3/8*": [119, 133, 133, 133, 143, 146, 169, 173, 182, 192, 243, 253, 286, 318, 327, 348, 454, 458], "ζ = 1/2": [131, 131, 139, 139, 154, 154, 162, 162, 189, 189, 252, 252, 302, 302, 335, 335, 459, 459]}, "(ζ, ζ, 0)": {"ζ = 0": [0, 0, 0, 132, 134, 134, 158, 172, 196, 197, 197, 247, 280, 353, 353, 375, 444, 448], "ζ = 1/8*": [64, 71, 107, 137, 143, 144, 145, 174, 188, 203, 213, 245, 283, 328, 362, 365, 439, 445], "ζ = 1/4": [105, 124, 137, 148, 152, 173, 176, 177, 190, 217, 218, 244, 287, 304, 353, 382, 417, 438], "ζ = 3/8*": [121, 131, 152, 161, 170, 177, 189, 194, 204, 210, 232, 238, 293, 297, 370, 398, 401, 425], "ζ = 1/2": [127, 127, 160, 160, 176, 176, 199, 199, 201, 201, 237, 237, 298, 298, 394, 394, 408, 408]}, "(0, 0, ζ)": {"ζ = 0": [0, 0, 0, 132, 132, 134, 134, 172, 197, 197, 237, 247, 280, 280, 353, 353, 448, 482], "ζ = 1/8*": [21, 21, 31, 124, 124, 140, 140, 169, 197, 197, 238, 248, 280, 280, 352, 352, 448, 481], "ζ = 1/4*": [41, 41, 61, 112, 112, 145, 145, 160, 196, 196, 239, 249, 280, 280, 352, 352, 447, 481], "ζ = 3/8*": [61, 61, 86, 97, 97, 147, 147, 149, 196, 196, 239, 251, 280, 280, 352, 352, 446, 480], "ζ = 1/2": [79, 79, 82, 82, 97, 142, 148, 148, 196, 196, 240, 251, 280, 280, 352, 352, 446, 480]}}, "density_of_states": {"bin_width_cm-1": 25, "percent_of_modes": [0, 0, 1, 2, 5, 15, 15, 13, 5, 9, 1, 7, 3, 4, 6, 2, 2, 7, 2, 0]}, "mean_frequency_cm-1": 235, "mean_frequency_by_element_cm-1": {"Re": 164, "Ga": 185, "Si": 355}, "debye_temperature_of_the_mean_frequency_K": 450, "widest_gap_cm-1": 22, "branch_groups": [{"branches": 12, "range_cm-1": [0, 254], "kinetic_energy_percent": {"Ga": 49, "Re": 48}}, {"branches": 6, "range_cm-1": [276, 482], "kinetic_energy_percent": {"Si": 95}}], "zero_point_energy_meV_per_atom": 43.7, "vibrational_free_energy_meV_per_atom": {"50 K": 44, "100 K": 42, "200 K": 29, "298 K": 7, "600 K": -102, "1000 K": -304}, "vibrational_entropy_J_per_K_mol_atoms": {"50 K": 1.2, "100 K": 6.4, "200 K": 17.4, "298 K": 25.8, "600 K": 42.1, "1000 K": 54.6}, "isochoric_heat_capacity_J_per_K_mol_atoms": {"50 K": 3.7, "100 K": 11.7, "200 K": 19.5, "298 K": 22.1, "600 K": 24.2, "1000 K": 24.7}, "isochoric_specific_heat_at_298_K_J_per_g_K": 0.234, "mean_on_site_force_constant_N_per_m": {"Re": 321, "Ga": 153, "Si": 218}, "rms_displacement_along_one_axis_at_298_K_Å": {"Re": 0.045, "Ga": 0.065, "Si": 0.057}, "rms_displacement_along_one_axis_at_0_K_Å": {"Re": 0.025, "Ga": 0.038, "Si": 0.043}, "rms_displacement_by_axis_at_298_K_Å": {"Re": {"c": 0.046, "perpendicular to c": 0.044}, "Ga": {"c": 0.059, "perpendicular to c": 0.068}, "Si": {"c": 0.054, "perpendicular to c": 0.058}}}, "ground_state": {"method": "r²SCAN", "program": "dft", "energy_above_hull_meV_per_atom": 0, "magnetic_order": "none"}, "notes_on_the_results": {"notes": ["The zone's boundary is listed only where a wave doubles the cell. The softest mode there has 83% of its kinetic energy on Re and 13% on Si, and moves the atoms mostly perpendicular to c."]}, "run_times": {"this_property": ["r²SCAN single point (6 atoms, 1,024 k-points): 10 s on 4 vCPUs (AMD EPYC).", "r²SCAN single point, 39 runs: from 12 s (6 atoms, 1,024 k-points) to 75 s (24 atoms, 256 k-points) on 16 vCPUs (AMD EPYC), summing to 25 min.", "r²SCAN DFPT permittivity and Born charges with their ground state (6 atoms, 256 k-points, further k-points of its own for the field's response): 30 s on 4 vCPUs (AMD EPYC).", "phonopy, phonon spectrum and thermal properties from given force constants (6 atoms): 1 s on 4 vCPUs (Intel Xeon).", "phonopy, phonon density of states from given force constants (6 atoms): 2 s on 4 vCPUs (Intel Xeon).", "phonopy, phonon dispersion from given force constants (6 atoms): 2 s on 4 vCPUs (Intel Xeon).", "Together these used 6.7 vCPU-hours."]}}